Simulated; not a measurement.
{"formula": "LiPaSe2", "space_group": "R-3m", "property": "altermagnetism and spin splitting", "method": {"name": "r²SCAN", "program": "dft", "known_error": "Its classing of a given order agreed with a second analysis for all 137 antiferromagnets in our tests, so it is as sure as the calculated order and structure."}, "notes": ["The values leave out spin–orbit coupling.", "The remaining notes are on the crystal's structure and ground state.", "Few compounds of Pa have been made, so a missing competing phase is likelier than usual.", "A partly filled 5f shell has several states in r²SCAN, and a calculation can end in one that is up to 0.1 eV per atom above the lowest, with another gap and another ranking of the magnetic orders.", "The moments on protactinium are the spins alone, without the orbital moment, which opposes the spin and is usually as large or larger. The real moments on protactinium, and their order, may be quite different, or they may vanish.", "r²SCAN puts the filled 5f levels of protactinium too high and the empty ones too low, which can close a gap.", "r²SCAN can give a metal moments that are too large, or that the real one lacks, and can choose the wrong order."], "caution": "The crystal's structure or ground state is in some doubt; see the notes after the results.", "structure": {"cell": {"a": 3.949, "c": 20.556}, "sites": [["Li", "3a", 0, 0, 0], ["Pa", "3b", 0, 0, 0.5], ["Se", "6c", 0, 0, 0.2555]], "relaxed_in": "r²SCAN", "starting_structure": "a calculated one from the Alexandria database"}, "values": {"is_altermagnet": false, "largest_spin_moment_within_a_sphere_μB": 1.24}, "ground_state": {"method": "r²SCAN", "program": "dft", "energy_above_hull_meV_per_atom": 38, "magnetic_order": "antiferromagnetic", "kind_of_order_is_decided_in_this_method": false}, "notes_on_the_results": {"notes": ["In the calculated order, spins are parallel out to 6.84 Å, and opposed in half of the Pa–Pa pairs at 7.22 Å and in none at 7.90 Å. The real crystal's pattern can be another.", "It isn't an altermagnet, since a translation takes one spin's atoms to the other's, which makes the two spins' bands the same at every k-point. None of the orders that were searched is one.", "The remaining notes are on the crystal's structure and ground state.", "The magnetic order is undecided, since the lowest states are too close to rank with confidence.", "Spin–orbit coupling takes the ground state's density of states at the Fermi level from 0.47 to 0.68 per eV per atom. So large a change may come from a sharp peak, and is then unreliable."]}}